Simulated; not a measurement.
{"formula": "Ac2SbH3", "space_group": "C2/m", "property": "Bader charges", "method": {"name": "r²SCAN, with Bader's analysis of the density", "program": "our DFT code", "known_error": "In our tests on over 100 crystals, our DFT code's and VASP's mean charges of an element differed by 0.01 e in the median, and by about 0.3 e at most, in perchlorates, where our DFT code's match a calculation with all the electrons."}, "notes": ["Sites are numbered by element in the order of the structure's list, and are given only where an element's atoms differ by 0.05 e or more.", "A Bader charge is not an oxidation state: in a salt it's usually smaller, and in an alloy it also counts how the atoms share the space.", "Our own script averages the atoms' charges, and gives any maximum of the density on a bond between two like atoms of a non-metal or metalloid to those atoms.", "The values leave out spin–orbit coupling.", "The remaining notes are on the crystal's structure and ground state.", "The gap in r²SCAN is typically 20 to 30% too narrow, by our tests."], "structure": {"cell": {"a": 16.527, "b": 4.324, "c": 7.854, "beta": 114.92}, "sites": [["Ac", "4i", 0.0276, 0, 0.2627], ["Ac", "4i", 0.2946, 0, 0.3047], ["Sb", "4i", 0.3689, 0, 0.9525], ["H", "4i", 0.0946, 0, 0.6211], ["H", "4i", 0.1935, 0, 0.4788], ["H", "4i", 0.4362, 0, 0.5808]], "relaxed_in": "r²SCAN", "starting_structure": "a calculated one from the Alexandria database"}, "values": {"mean_charges_e": {"Ac": 1.88, "Sb": -1.68, "H": -0.69}, "charges_of_unlike_sites_e": {"Ac1": 1.85, "Ac2": 1.91}, "mean_basin_volumes_Å3": {"Ac": 25.8, "Sb": 44.6, "H": 10.4}}, "ground_state": {"method": "r²SCAN", "program": "our DFT code", "energy_above_hull_meV_per_atom": 21, "magnetic_order": "none"}, "run_times": {"this_property": ["Our DFT code, r²SCAN single point with Bader charges (12 atoms, 160 k-points): 37 s on 4 vCPUs (Intel Xeon)."]}}